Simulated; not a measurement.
{"formula": "Zn3Al2Te6", "space_group": "R3", "property": "piezoelectric response", "method": {"name": "r²SCAN+rVV10, from the Berry phases and stresses of strained cells, the Born charges and the vibrations at Γ, at 0 K, with the response to a field in r²SCAN", "program": "dft", "known_error": "In our tests of r²SCAN on three crystals like wurtzite, d₃₃ was 2 to 20% from the measured one, and a soft crystal's coefficients, or those whose electrons' and atoms' parts largely cancel, can be much further off."}, "notes": ["The coefficients are the independent ones of one domain, in Voigt's notation, with x along a and y in the plane of a and b. e is for a held strain, and d for a free crystal. Both change sign in the inverted crystal.", "The values leave out spin–orbit coupling.", "The remaining notes are on the crystal's structure and ground state.", "The gap in r²SCAN+rVV10 is typically 20 to 30% too narrow, by our tests.", "With spin–orbit coupling a gap in r²SCAN+rVV10 is usually too narrow, so it needn't be nearer the real one than the gap without."], "caution": "Some of these results are doubtful; see the notes after them.", "structure": {"cell": {"a": 7.369, "c": 20.896}, "sites": [["Zn", "9b", 0.0055, 0.3155, 0], ["Al", "3a", 0, 0, 0.1639], ["Al", "3a", 0, 0, 0.4994], ["Te", "3a", 0, 0, 0.2908], ["Te", "3a", 0, 0, 0.6264], ["Te", "3a", 0, 0, 0.9464], ["Te", "9b", 0.0126, 0.3449, 0.4595]], "relaxed_in": "r²SCAN+rVV10", "starting_structure": "a calculated one, made by putting other elements into a structure from the Materials Project or the Crystallography Open Database and relaxing it with the learned potential PET-OMat"}, "values": {"largest_longitudinal_e_C_per_m2": 0.1, "largest_longitudinal_d_pC_per_N": 2.0, "largest_shear_d_pC_per_N": 3.5, "size_of_hydrostatic_d_pC_per_N": 1.6, "largest_longitudinal_g_mV_m_per_N": 23.2, "largest_thickness_coupling_k2_percent": 0.2, "largest_shear_thickness_coupling_k2_percent": 0.3, "largest_clamped_film_e31f_C_per_m2": 0.08, "largest_harvesting_figure_GPa": 0.07, "e_C_per_m2": {"e11": 0.05, "e14": 0.02, "e15": -0.04, "e22": 0.0, "e31": -0.06, "e33": -0.06}, "d_pC_per_N": {"d11": 1.3, "d14": 0.8, "d15": -2.4, "d22": 0.0, "d31": -0.6, "d33": -0.4}, "elastic_constants_GPa": {"C11": 66.8, "C12": 26.4, "C13": 18.6, "C33": 91.2, "C44": 18.6, "C14": 0.1, "C15": -0.3}}, "ground_state": {"method": "r²SCAN+rVV10", "program": "dft", "energy_above_hull_meV_per_atom": 19, "magnetic_order": "none"}, "notes_on_the_results": {"notes": ["The longitudinal e is largest in size along (x, y, z) = (−0.85, 0.00, 0.53), at −0.10 C/m². Of that, +0.19 comes from the electrons with the atoms held, and −0.29 from the atoms' shifts, to which the vibration at 296 cm⁻¹ (85% Al and 15% Te, by kinetic energy) gives −0.20.", "A plate's most nearly longitudinal thickness vibration has a coupling k² of up to 0.2%, with the plate's normal along (x, y, z) = (−0.86, 0.00, 0.51). Along it, the static permittivity with the cell held is 9.8, and the stiffness against stretching is 65 GPa. A shear thickness vibration's k² is up to 0.3%, with the normal along (x, y, z) = (−0.03, 0.98, 0.18). Its motion is along (x, y, z) = (0.80, −0.06, 0.60), with an e of 0.07 C/m² in size and a stiffness at zero field of 20.4 GPa. The static permittivity along that normal is 9.7.", "In a film that its substrate holds in the plane, the transverse coefficient e₃₁,f, which is the charge on its faces for a stretch in the plane, is up to 0.08 C/m² in size, with the film's normal along a. With that normal, e₃₁,f is −0.08 C/m² for a stretch along (x, y, z) = (0.00, 0.97, −0.24), against −0.01 for one across that. Of the −0.08, −0.12 comes from the electrons with the atoms held, and +0.04 from the atoms' shifts. The harvesting figure e₃₁,f²/ε is up to 0.07 GPa, with the normal along a, where the film's relative permittivity is 9.7.", "In size, the largest longitudinal d is 2.0 pC/N, along (x, y, z) = (−0.90, 0.00, 0.43). The largest voltage coefficient g of a plate with electrodes on its faces, which is d over the free crystal's permittivity, both along its normal, is 23.2 mV m/N, along (x, y, z) = (−0.91, 0.00, 0.42). The largest shear coefficient of any cut is 3.5 pC/N in size, with the field along (x, y, z) = (0.00, 1.00, 0.05), and the shear in a plane that contains the field. The hydrostatic coefficient, which is the polarisation that an equal pressure on all sides gives, is 1.6 pC/N in size. For a field along the polar axis, in whichever sense gives the larger result, the least of the three principal strain coefficients is 0.4 pC/N. That is no further from zero than its error of 0.8 pC/N, so its sign isn't settled."]}, "run_times": {"this_property": ["r²SCAN+rVV10 finite-difference Γ-point phonons with their ground state (11 atoms, 4×4×4 k-mesh): 1.8 min on 16 vCPUs (AMD EPYC).", "r²SCAN DFPT permittivity and Born charges with their ground state (11 atoms, 4×4×4 k-mesh, further k-points of its own for the field's response): 49 s on 16 vCPUs (AMD EPYC).", "r²SCAN+rVV10 single point with Berry-phase polarisation (11 atoms, 4×4×4 k-mesh): 21 s on 4 vCPUs (AMD EPYC).", "r²SCAN+rVV10 single point with Berry-phase polarisation, 4 runs (11 atoms, 4×4×4 k-mesh): 10 to 13 s each on 16 vCPUs (AMD EPYC), summing to 48 s.", "Together these used 56 vCPU-minutes."]}}